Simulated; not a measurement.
{"film": "amorphous In–Ga–Zn oxide (In:Ga:Zn = 4:1:1)", "defect": "one added H", "method": "Plane-wave PAW DFT in VASP 6.6.1, with the potentials In_d, Ga_d_GW, Zn, O and H, at 450 eV, in a periodic amorphous cell of about 72 metal atoms, made self-consistent at the one k-point (¼, ¼, ¼). Each run begins with a rough one in PBEsol, which in a charged cell gives a BRMIX warning, as it starts from neutral atoms. Every run is a single point at a structure that r²SCAN relaxed in our DFT code, in a cell that a learned potential had quenched. A defect's structure is a minimum from a search about one site. It needn't be the lowest there, nor its charge the stable one. The cell has one defect for about 100 O, and a uniform background cancels any charge. Its O are matched to the perfect film's by the least movement, which also names any vacant site, and a distance from the defect is from the nearest of that site and its H. r²SCAN and LAK are meta-GGAs, and HSE06 is a screened hybrid. A quadrupole coupling, as NMR sees it, is C_Q = eQV_zz/h, where V_zz is the largest principal value in size of the electric field gradient at the nucleus, with the atoms at rest and no spin. η is that tensor's asymmetry, from 0 to 1, and near 1 the sign of C_Q means little. Q is 2.85783 for ²H, −25.58 for ¹⁷O, 772 for ¹¹⁵In, 107 for ⁷¹Ga and 122 for ⁶⁷Zn, in mb (Pyykkö, Mol. Phys. 116, 1328, 2018), the last good to 8%. The cores are frozen, so their polarisation is left out. The atoms described are any H, any hydroxyl's O, the nearest metal to any H on metal and, where electrons are trapped, the nearby metal or pair of metals whose spheres gain most s electrons in r²SCAN. Beside an H, those must also match the metals that hold the electrons in our DFT code. If that leaves no O or no metal, the most changed one is added, which is that within 4 Å whose 1s level the defect moves most, up or down. In, Ga and Zn count as bonded to O within 2.65, 2.35 and 2.5 Å, and to H within 2.45, 2.2 and 2.25, and H to O within 1.3.", "film's_making": "The film is modelled by 7 cubic, periodic and stoichiometric cells of 174 atoms, with no surface and no hydrogen of their own. A learned potential cooled each from a melt, at 10 K/ps from 1,900 to 700 K, at no pressure. 1 more of this film's cells was dropped for beginning to crystallise. r²SCAN relaxed the cells to zero pressure, though a cube keeps a shear stress of about 1 GPa, and aged them: it put a vacancy (neutral, and +2) or a proton at each O, or a hydride beside each metal atom, relaxed, undid that and relaxed again, and kept any form that was over 0.04 eV lower with no O–O or metal–metal bond. A wider search can still find lower ones. A sputtered or ALD film isn't made so, and its structure may differ.", "known_errors": "Against PySCF's r²SCAN with all electrons in 11 small molecules, the gradients at In, Ga and Zn were on average 10 to 12% too small with the usual potentials, and 2 to 4% with semicore ones, which free the next s and p shells. With either they were about 4% too small at O, and 3% too large at H. In four cells of amorphous InGaZnO₄, semicore potentials raised In's by 10%, Ga's by 9% and Zn's by 4%. No value here is corrected for that. In five defects' cells with the usual potentials, a cutoff of 600 eV or four k-points moved an element's in r²SCAN by under 1% on average. No larger cell was tried, and no second code has repeated a film.", "lab_check": "Against seven measured couplings of Zn, Ga and O in crystalline oxides and hydroxides, r²SCAN's median miss was 20%, which misses our bar of 15%, LAK's 20% and HSE06's 18%. r²SCAN's were 20 to 26% too small at three Ga, 43% at the one Zn, and up to 17% too large at three O. With semicore potentials, which we tried afterwards, its median miss was 18%. We found none at In or H, or in a film.", "series": "Quadrupole couplings: added H atoms in amorphous In–Ga–Zn oxide (In:Ga:Zn = 4:1:1)", "cell": {"name": "cell 7, site 130", "atoms_with_no_defect": "In48 Ga12 Zn12 O102", "side_Å": 13.24, "film's_density_g/cm³": 6.37}, "charge": "−1", "hydrogen_is": "H on metal", "atoms_within_4_Å_of_the_defect_or_described_below,_by_their_numbers_in_this_cell,_xyz_in_Å": "H 174: 0.00 0.00 0.00; In 4: 0.43 0.25 -1.80; In 19: -1.54 -1.30 0.12; O 157: -1.62 -0.39 -1.82; O 93: 0.23 -2.52 0.48; O 113: -0.55 2.27 1.10; O 100: -1.07 -0.74 2.24; O 84: 2.06 0.37 1.59; In 25: 0.25 0.88 2.49; O 125: 2.31 -0.64 -1.20; In 14: 2.27 -1.58 0.85; O 130: 1.29 2.09 -1.57; In 40: 3.32 1.08 -0.03; In 26: 0.57 3.45 -0.15; Ga 51: -2.58 1.14 -2.13; O 116: -3.41 -0.46 0.99; In 32: -0.34 -2.70 2.76; O 152: 0.55 -0.24 -3.83; O 145: -3.28 2.02 -0.65; O 135: -1.31 2.08 -3.12", "about_this_form": ["This form came from a search for H on metal, which usually isn't the lowest at this charge: in r²SCAN a hydroxyl beside a metal–metal bond is often lower."], "nuclei": [{"nucleus": "²H of atom 174", "is": "an H on metal", "neighbours_(and_how_many_O_each_metal_has)": "In at 1.86 Å (4 O), In at 2.02 Å (5 O); nearest O at 2.47 and 2.57 Å", "C_Q_MHz": {"r²SCAN": 0.037, "LAK": 0.038, "HSE06": 0.038}, "η": {"r²SCAN": 0.82, "LAK": 0.82, "HSE06": 0.8}}, {"nucleus": "¹⁷O of atom 157", "is": "the most changed O within 4 Å", "neighbours_(and_how_many_O_each_metal_has)": "Ga at 1.83 Å (4 O), In at 2.15 Å (4 O), In at 2.15 Å (5 O)", "from_the_defect_Å": 2.47, "in_the_perfect_film": "Ga at 1.84 Å (4 O), In at 2.02 Å (4 O), In at 2.09 Å (5 O)", "moved_from_there_Å": 0.8, "in_the_perfect_film_in_r²SCAN": {"C_Q_MHz": 5.6, "η": 0.12}, "C_Q_MHz": {"r²SCAN": 3.89, "LAK": 3.57, "HSE06": 4.07}, "η": {"r²SCAN": 0.46, "LAK": 0.55, "HSE06": 0.42}}, {"nucleus": "¹¹⁵In of atom 4", "is": "the nearest metal to an H on metal", "neighbours": "O at 2.04, 2.09, 2.15 and 2.16 Å; H at 1.86 Å; nearest metal Ga at 3.15 Å", "from_the_defect_Å": 1.86, "in_the_perfect_film": "O at 2.01, 2.02, 2.05 and 2.10 Å; nearest metal Ga at 3.06 Å", "moved_from_there_Å": 0.19, "in_the_perfect_film_in_r²SCAN": {"C_Q_MHz": 210, "η": 0.89}, "C_Q_MHz": {"r²SCAN": 242, "LAK": 242, "HSE06": 255}, "η": {"r²SCAN": 0.06, "LAK": 0.1, "HSE06": 0.05}}], "other_atoms_within_4_Å": {"columns": "the atom (and its neighbours), its distance from the defect in Å, C_Q in MHz in the perfect film in r²SCAN, the same here in r²SCAN, LAK and HSE06, and η here in r²SCAN", "rows": ["In 19 (5 O and 1 H, was 5 O) 2.02 -163 -139 -137 -145 0.27", "O 93 (In3Ga) 2.57 3.22 -2.69 -2.49 -2.82 0.89", "O 113 (In3) 2.58 4.99 5.44 5.05 5.72 0.19", "O 100 (In3Zn) 2.59 -1.59 -1.71 -1.61 -1.85 0.36", "O 84 (In3) 2.63 4.12 3.83 3.52 4.09 0.73", "In 25 (6 O) 2.65 93 92 93 96 0.62", "O 125 (In4) 2.68 3.02 -2.78 -2.60 -2.92 0.68", "In 14 (6 O) 2.89 -225 -215 -214 -227 0.79", "O 130 (In3, was In4) 2.91 3.73 4.40 4.03 4.63 0.11", "In 40 (6 O, was 7 O) 3.49 -225 -236 -235 -249 0.64", "In 26 (5 O) 3.50 110 -82 -81 -86 0.32", "Ga 51 (4 O) 3.53 12.3 9.8 9.8 10.0 0.51", "O 116 (In2GaZn) 3.59 2.84 -2.30 -2.22 -2.40 0.41", "In 32 (6 O) 3.87 -212 -210 -209 -223 0.51", "O 152 (In4) 3.88 2.01 1.44 1.35 1.55 0.96", "O 145 (InGa3) 3.91 -3.24 -3.41 -3.26 -3.51 0.85", "O 135 (InGaZn) 3.97 3.37 4.19 3.98 4.34 0.39"]}, "run_times": ["r²SCAN ground state, with core levels and field gradients, in VASP, 2 runs (174 to 175 atoms): 529 to 1,019 s each on 16 vCPUs (AMD EPYC, Intel Xeon).", "LAK ground state, with core levels and field gradients, in VASP (175 atoms): 903 s on 16 vCPUs (AMD EPYC).", "HSE06 ground state, with core levels and field gradients, in VASP (175 atoms): 3,554 s on 16 vCPUs (Intel Xeon)."]}